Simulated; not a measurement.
{"step": "Al(CH3)2Cl* → Al(CH3)2* + Cl*", "covered_by": "Me-amd*, 4 in the cell, or 2.2 a nm²", "abbreviations": {"Me-amd": "N,N'-dimethylacetamidinate, C4H9N2"}, "face": "θ-CuAl₂(001)", "about": "Part of a network of reactions for the thermal atomic layer deposition of CuAl2 on itself. The slab was cut from the crystal at rev-vdW-DF2's lattice (a = 6.044, c = 4.870 Å), and is 7.1 Å thick, with its lowest 55% of atoms held and Al outermost. In rev-vdW-DF2 it had the lowest surface energy of 29 endings of 9 low-index faces that aren't polar, each in its smallest cell, at chemical potentials midway between those of the film's equilibria with its two neighbouring solids. In rev-vdW-DF2's tests of this slab with Cl, CO and an adatom, a finer k-mesh than the energies' moved an energy of adsorption by up to 0.07 eV (5.8%), a wider cell (where the site was the same) by 0.02 eV (1.8%), and more held layers by 0.10 eV (8.0%), where the percentages are of those energies' mean size. The film is taken to be this form of the crystal, though it may grow in another, or be amorphous.", "method": "Plane-wave PAW DFT in our DFT code. rev-vdW-DF2 made the structures and vibrations, from starts that learned potentials proposed, and r²SCAN+rVV10, optB88-vdW and RPBE are single points on those structures. optB88-vdW is close kin to rev-vdW-DF2, so their agreement shows little. RPBE has no dispersion, so it binds large fragments too weakly, to the slab and to each other. A star marks what is adsorbed. Energies are electronic, with no zero-point energy unless they say so. PET-MAD ran with D3 dispersion. The slab is Al80Cu30, with its lowest 60 atoms held, in a cell of 1.83 nm² by 25 Å, with a dipole correction. Its k-mesh is 2×2 shifted for structures and 3×3 for energies, which are extrapolated from a Gaussian smearing of 0.2 eV. Each energy had a search for lower electronic states. rev-vdW-DF2's also tested for a magnet, and the other methods have spin only where it found one. In a bond or a structure the slab's atoms are marked (s) and the layer's (l), and z is from the slab's highest atom under the layer alone. Atoms count as bonded within 1.22 times the sum of their covalent radii plus 0.1 Å, and hollows of different stacking aren't told apart. Wavenumbers are with the slab held still, so by the reduced mass the stretch of a bond to one of its atoms is too low, by up to about half where that atom is much the lighter. The layer is held still too, so the stretch of a heavy atom's bond to one of its light atoms can be several times too low. The layer's copies are spectators, and whatever the equation names is added to them. Every structure has that same count, which stay whole on the slab but are arranged anew, and its energy is taken against the layer alone, as its own search arranged it, which needn't be the lowest way. What is added can squeeze the spectators into the rest of a small cell, which can cost more than on a wide face at this coverage. Only a metal atom that is added, bare or in a complex, may bond to spectators, and not if one of its ligands is their like. Any other bond to one counts as another species, and so as another step. Whether such a layer would form, or last at a process's temperature, isn't tested here. Each reactant and product is at its lowest found, in a cell of its own with the whole layer. But Al(CH3)2Cl* was sought by landing the free molecule, so a lower form may lie behind a barrier. A path may pass through such a form, and the values still count from the given one.", "the_layer_alone_in_rev-vdW-DF2": {"copies_by_their_bonds": {"N to 1 Al (×2)": 4}}, "search": "The learned potential PET-MAD began 18 scans and 40 guesses with the bonds half made, tried tops in 64 further arrangements of the spectators, and refined the lowest. DFT tried 3 of its lowest paths, and a lower one may exist. Moves between sites, of the spectators too, are taken to be faster than the step.", "known_errors": ["Against 15 barriers of small molecules on Ru, Rh, Ir and NiAl, derived from measurements (three are those of functionals that match molecular beams, one of them RPBE), the mean absolute error was 0.41 eV (46% of the mean size) in rev-vdW-DF2, 0.50 (55%) in r²SCAN+rVV10, 0.35 (39%) in optB88-vdW and 0.16 (18%) in RPBE. On average rev-vdW-DF2 put the 7 from the gas 0.56 eV (77%) too low, the 5 splittings on the surface 0.29 eV (31%) too low and the 3 recombinations 0.28 eV (22%) too high. In rev-vdW-DF2, 29 differences between them of over 0.2 eV (0.87 on average) were 58% off, and 86% had the right sign. So rev-vdW-DF2 missed our pass mark (0.2 eV and 25%, with differences under 50% off and 85% right in sign). RPBE met it. Trends between faces are barely tested. No measured case had a halogen, a precursor or a large ligand, or was on Mo or a silicide.", "In all 26 whole reactions that were checked against tabulated enthalpies (of metal halides, carbonyls and RuO₄), all four methods put the way from the gaseous precursor to the film too far uphill, by a mean 1.6 to 1.9 eV a molecule (47% to 57% of the mean size). Their spread doesn't show this error, and how it's shared among the steps is unknown.", "That check is of clean faces. Among spectators only two values were checked, water's binding among O on Ru and CO's barrier to burning among O on Rh (with 0.44 of a layer, against the measured 0.5), and the mean absolute error was 0.18 eV (20% of the mean size) in rev-vdW-DF2, 0.33 (37%) in r²SCAN+rVV10, 0.18 (21%) in optB88-vdW and 0.27 (30%) in RPBE. These are too few for a pass.", "A lower arrangement may exist. A fragment that is no step's reactant has seldom had such a start.", "Of 161 random states and tops on covered faces, a search twice as long from another seed found one lower by over 0.1 eV for 29 (18%), by 1.12 eV at most, and only a higher one for 25. It found one for 1 of the 2 that had none.", "In 14 random cases with no spin in the narrower cells, VASP's r²SCAN+rVV10 gave the saddles' heights over their two ends within 0.008 eV of this program's on average (1.0% of their mean size), and 0.04 eV at worst."], "outcome": "The top is a saddle that was converged on DFT's forces, with a negative curvature along its mode. DFT relaxations from its two sides gave the structures before and after it. Those could stop at 0.05 eV/Å, so either may be a shelf and no true minimum.", "top_above_the_reactants_eV": {"covered": {"r²SCAN+rVV10": 0.4, "optB88-vdW": 0.46, "RPBE": 0.44}, "clean": {"rev-vdW-DF2": 0.41, "r²SCAN+rVV10": 0.51, "optB88-vdW": 0.42, "RPBE": 0.37}}, "top_above_the_free_molecule_eV": {"covered": {"r²SCAN+rVV10": -1.29, "optB88-vdW": -1.22, "RPBE": 0.48, "signs": "differ, but only by RPBE's"}, "clean": {"rev-vdW-DF2": -0.92, "r²SCAN+rVV10": -0.94, "optB88-vdW": -0.97, "RPBE": -0.2}}, "rise_of_the_top_from_the_clean_face_eV": {"r²SCAN+rVV10": -0.35, "optB88-vdW": -0.25, "RPBE": 0.68, "signs": "differ, but only by RPBE's"}, "entrance": "PET-MAD pressed the molecule through the layer onto the slab and lifted it off in several ways, and DFT relaxed only the highest point of the lowest one or two, with the height of its centre held and springs that keep its bonds from stretching far, which can raise it. A point whose layer then moved by over 0.8 Å is passed over, so the easiest way in may be lower. It lay 5.2 Å from the slab, and at 0.08 eV against the free molecule in rev-vdW-DF2. So no clear barrier over the gas was seen, but the potential may hide one further in. The layer moved by up to 0.5 Å in that relaxation, so a point further in may lie higher.", "rates": {"about": "By transition-state theory, at kT/h over the highest in free energy of the top and the two sides, with no tunnelling, diffusion or count of equivalent paths. Where two fragments meet, a constant is per site, and is to be multiplied by both coverages. The adsorbate's atoms vibrate harmonically on a rigid slab, with imaginary modes and those under 50 cm⁻¹ raised to that, which understates the entropy of what is loosely bound. They leave out the layer's own vibrations and the entropy of its arrangements. The products apart have no energy here, so no rise to them is counted.", "°C": [200, 300, 400], "forward": {"rev-vdW-DF2_zero_point_change_to_the_top_eV": -0.03, "rev-vdW-DF2_prefactor_over_the_top_at_300_°C_per_s": "5.4e+12", "log10_rate_constant_per_s": {"rev-vdW-DF2": [8.4, 9.2, 9.7], "r²SCAN+rVV10": [8.7, 9.5, 10.0], "optB88-vdW": [8.1, 9.0, 9.5], "RPBE": [8.3, 9.1, 9.7], "range": [0.6, 0.5, 0.5], "range_without_RPBE": [0.6, 0.5, 0.5]}}, "from_the_gas": {"about": "Of an ideal gas that is trapped at every collision, and then either leaves or takes this step, on 15 sites a nm². It assumes a free way to where the path begins, which may be a ready hole in the layer, so the real chance may be orders of magnitude lower.", "collisions_per_site_and_s_at_10_Pa": [8400.0, 7600.0, 7000.0], "log10_chance_per_collision_if_the_way_in_is_free": {"rev-vdW-DF2": [0.0, 0.0, 0.0], "r²SCAN+rVV10": [0.0, 0.0, 0.0], "optB88-vdW": [0.0, 0.0, 0.0], "RPBE": [-10.9, -9.8, -9.1], "range": [10.9, 9.8, 9.1], "range_without_RPBE": [0.0, 0.0, 0.0]}}}, "in_rev-vdW-DF2": {"apart": {"Al(CH3)2Cl*": "Al to 2 Al; Cl to 1 Al", "Al(CH3)2*": "Al to 2 Al"}, "along_the_path": {"before": {"eV_against_the_top_on_the_structures_mesh": -0.22, "parting_Al1–Cl10_Å": 2.33, "bonded": "Al to 2 Al; Cl to 1 Al"}, "top": {"eV_against_the_top_on_the_structures_mesh": 0.0, "parting_Al1–Cl10_Å": 3.0, "bonded": "Al to 3 Al; Cl to 1 Al"}, "after": {"eV_against_the_top_on_the_structures_mesh": -0.02, "parting_Al1–Cl10_Å": 3.44, "bonded": "Al to 3 Al; Cl to 1 Al"}}, "at_the_top": {"bonds_to_the_slab_Å": {"Al1–Al(s)": [2.78, 2.85, 2.89], "Cl10–Al(s)": [2.32]}, "own_bonds_Å": {"Al1–C2": 1.99, "Al1–C6": 2.0}, "bader_charge_e": -0.83, "bader_charges_e": {"Al1": 1.49, "C2": -0.68, "C6": -0.68, "Cl10": -0.84}, "work_function_eV": {"the_layer_alone": 2.29, "with_it": 2.62}, "wavenumbers_cm-1": "76i 68 84 94 110 118 122 157 167 183 210 224 536 570 585 622 635 705 1128 1133 1386 1391 1397 1404 2902 2903 2970 2987 3006 3013", "to_the_nearest_spectators_Å": ["H7–H(l) 2.29", "Cl10–H(l) 2.79", "Cl10–N(l) 3.46"], "structure_Å": "Al1 0.00 0.00 1.85; C2 -1.61 0.09 3.01; H3 -1.67 -0.85 3.58; H4 -1.52 0.92 3.74; H5 -2.56 0.21 2.46; C6 1.66 -0.43 2.88; H7 1.39 -0.88 3.85; H8 2.20 0.51 3.08; H9 2.36 -1.10 2.36; Cl10 0.83 2.86 2.19; Al(s) -1.10 1.34 -0.42; Al(s) 1.50 0.47 -0.44; Al(s) -0.75 -1.78 -0.31; Al(s) 1.07 3.57 -0.01; H(l) 1.85 -3.11 3.58; H(l) 0.67 5.52 3.04; N(l) 4.10 3.96 1.85"}}, "notes": ["Some of the clean face's values are from a cell of another width."], "run_times": ["a search for a fragment's layers with the learned potential PET-MAD (230 atoms): 6,052 s on 16 vCPUs (AMD EPYC).", "anneals by molecular dynamics, and relaxations with a learned potential, and not DFT (170 atoms): 183 s on one shared H100.", "relaxations with a learned potential, and not DFT (170 atoms): 3 s on one shared H100.", "rev-vdW-DF2 relaxation of a slab in our DFT code, 5 runs (170 atoms): 210 to 619 s each on 16 vCPUs (AMD EPYC, Intel Xeon).", "rev-vdW-DF2 single point on a slab in our DFT code, with a search for lower electronic states, 4 runs (170 to 180 atoms): 59 to 733 s each on 16 vCPUs (AMD EPYC, Intel Xeon).", "a search for a fragment's poses with the learned potential PET-MAD (120 atoms): 1,114 s on 16 vCPUs (AMD EPYC).", "a search for a step's saddles with the learned potential PET-MAD, 2 runs (120 to 180 atoms): 905 to 2,773 s each on 16 vCPUs (AMD EPYC, Intel Xeon).", "a search for a fragment's poses among spectators with the learned potential PET-MAD (180 atoms): 1,867 s on 16 vCPUs (AMD EPYC).", "rev-vdW-DF2 search for a saddle and its ends in our DFT code, with the learned potential PET-MAD choosing the steps (180 atoms): 3,664 s on 16 vCPUs (Intel Xeon).", "r²SCAN+rVV10 single point on a slab in our DFT code, with a search for lower electronic states, 2 runs (170 to 180 atoms): 367 to 474 s each on 16 vCPUs (Intel Xeon).", "optB88-vdW single point on a slab in our DFT code, with a search for lower electronic states, 2 runs (170 to 180 atoms): 86 to 120 s each on 16 vCPUs (AMD EPYC, Intel Xeon).", "RPBE single point on a slab in our DFT code, with a search for lower electronic states, 2 runs (170 to 180 atoms): 70 to 101 s each on 16 vCPUs (AMD EPYC, Intel Xeon).", "rev-vdW-DF2 force constants of an adsorbate by finite differences in our DFT code, 2 runs (180 atoms): 722 to 1,864 s each on 16 vCPUs (AMD EPYC, Intel Xeon)."]}